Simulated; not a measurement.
{"formula": "K2CuNiO4", "space_group": "Fdd2", "property": "orbital make-up of the electronic states", "method": {"name": "r²SCAN+U (U = 3 eV on Cu and 2.4 eV on Ni), with Löwdin's projections of the states", "program": "our DFT code", "known_error": "In our tests on eleven compounds of Cr to Ni, VASP's U, which acts on other orbitals than our DFT code's, gave the d states 1 to 9 points more of the valence edge, in one made the lowest empty state another band's, and moved the d states' centre up by up to 0.4 eV and the anion's p down by up to 0.6 in the five where those were compared, while another choice of orbitals often changes a share by 10 to 60% of itself."}, "notes": ["Our DFT code projects the states on free atoms' orbitals, made orthogonal by Löwdin's method, and our own script averages over energy, so counts and shares are approximate.", "A shell's centre is the mean energy of the middle 80% of its filled states, over all its element's atoms, and its marks are the means around their 10% and 90% points. Its count includes its share of the bonds, so a formally empty shell has one too.", "What a shell has below the lowest energy that is counted, as in the 2s bands of N, O and F, is left out, so its count can be short.", "Energies are from the valence-band top, and states are counted down to −12 eV, or −17 for K 3p. A shell may have gaps between its marks, so its centre is a mean and needn't be a level. Weight in a distant band can pull a mark far out, and the centre too.", "The U lowers the filled states of the shell that it acts on and raises the empty ones, so these figures depend on its size.", "The shares of the highest filled and the lowest empty state are means over any states that are degenerate with them. Those within 0.3 eV can differ, since a flatter band nearby can outweigh that state.", "The rest of the states lies in shells that aren't named, such as most elements' outer s, or in no orbital, as between the atoms. Most metals' empty p shells aren't projected on, so their neighbours' counts and shares take in part of that weight.", "The remaining notes are on the crystal's structure and ground state.", "In our tests on oxides, the gap in r²SCAN with a U missed measured ones by 0.5 eV on average, and was about as often too wide as too narrow.", "r²SCAN+U can choose the wrong magnetic order, or give one to a crystal that really has none.", "With a U, an order of the d orbitals can distort a crystal far more than it really does."], "caution": "The crystal's structure or ground state is in some doubt; see the notes after the results.", "values": {"filled_shells": {"K 3p": {"electrons_per_atom": 6.0, "centre_eV": -13.02, "lower_mark_eV": -13.2, "upper_mark_eV": -12.8}, "Cu 3d": {"electrons_per_atom": 9.0, "centre_eV": -4.48, "lower_mark_eV": -6.0, "upper_mark_eV": -2.1}, "Ni 3d": {"electrons_per_atom": 8.0, "centre_eV": -3.39, "lower_mark_eV": -5.6, "upper_mark_eV": -1.1}, "O 2p": {"electrons_per_atom": 5.0, "centre_eV": -2.44, "lower_mark_eV": -5.3, "upper_mark_eV": -0.7}}, "shares_within_0.3_eV_of_the_valence_band_top_percent": {"O 2p": 69, "Ni 3d": 21, "Cu 3d": 7, "the rest": 3}, "shares_within_0.3_eV_of_the_conduction_band_bottom_percent": {"O 2p": 56, "Cu 3d": 37, "Ni 3d": 1, "the rest": 7}, "shares_of_the_highest_filled_state_percent": {"O 2p": 71, "Ni 3d": 19, "Cu 3d": 7, "the rest": 2}, "shares_of_the_lowest_empty_state_percent": {"O 2p": 54, "Cu 3d": 38, "the rest": 8}}, "structure": {"cell": {"a": 5.364, "b": 13.085, "c": 17.861}, "sites": [["K", "8a", 0, 0, 0], ["K", "8a", 0, 0, 0.3392], ["Cu", "8a", 0, 0, 0.1691], ["Ni", "8a", 0, 0, 0.6677], ["O", "16b", 0.0045, 0.3417, 0.9222], ["O", "16b", 0.0047, 0.3448, 0.4153]], "relaxed_in": "r²SCAN+U (U = 3 eV on Cu and 2.4 eV on Ni)", "starting_structure": "a calculated one from the Alexandria database"}, "ground_state": {"method": "r²SCAN+U", "program": "our DFT code", "energy_above_hull_meV_per_atom": 134, "magnetic_order": "antiferromagnetic"}, "notes_on_the_results": {"notes": ["The highest energy at which K 3p holds most of the states is −12.76 eV, and the next band begins 6.30 eV above that.", "The remaining notes are on the crystal's structure and ground state.", "The crystal's structure is within 0.1 Å of space group Fddd.", "The crystal's relaxation began in space group Fddd with 16 atoms in the primitive cell, and didn't keep that symmetry.", "The electrons with a U may settle in several states, and this is the lowest that a search found in this cell."]}, "run_times": {"this_property": ["Our DFT code, r²SCAN+U single point with density of states (32 atoms, 36 k-points, 378-point k-mesh for the density of states, spin-polarised): 23 min on 16 vCPUs (Intel Xeon)."]}}